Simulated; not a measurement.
{"formula": "LaOBr", "space_group": "P4/nmm", "property": "relaxed structure and ground state", "method": {"name": "PBE0", "program": "dft", "in_general": "The crystal is relaxed with density functional theory in a plane-wave PAW code, using PBE0, a hybrid functional with a quarter of exact exchange, with spin. DFT starts from a learned potential's guess (PET-MAD or PET-OMat) where that lies near the starting structure, and from the starting structure too where the guess goes far. A few collinear magnetic orders are tried wherever a moment survives, and the relaxation keeps the starting symmetry unless such an order lowers it. All this is at 0 K, for perfectly ordered crystals, without zero-point energy, spin–orbit coupling, a Hubbard U or long-range dispersion forces. Here r²SCAN relaxes each crystal first and searches its magnetic orders. PBE0 then relaxes it again on a coarser k-mesh, and its energy is corrected to the usual mesh by the change that r²SCAN shows between the two. In HSE06, where we tested it, that leaves an error of about 2 meV per atom in an insulator, and up to 20 in a metal. Where both functionals give a crystal no moments and a gap of over 0.15 eV, and r²SCAN shows that the coarser mesh displaces its structure, that is corrected in the same way."}, "values": {"volume_Å3_per_atom": 23.26, "density_g_per_cm3": 5.59, "formation_energy_eV_per_atom": -3.2, "band_gap_eV": 6.19, "least_direct_gap_eV": 6.19, "magnetic_order": "none"}, "structure": {"origin_choice": 2, "cell": {"a": 4.082, "c": 8.374}, "sites": [["La", "2c", 0.25, 0.25, 0.1448], ["O", "2a", 0.75, 0.25, 0], ["Br", "2c", 0.25, 0.25, 0.6634]], "relaxed_in": "PBE0", "starting_structure": "a measured one from the Crystallography Open Database", "before_relaxation": {"space_group": "P4/nmm", "origin_choice": 2, "cell": {"a": 4.159, "c": 7.392}, "sites": [["La", "2c", 0.25, 0.25, 0.1622], ["O", "2a", 0.75, 0.25, 0], ["Br", "2c", 0.25, 0.25, 0.6349]]}}, "measured": ["Measured at an unlisted temperature: a = 4.159 Å and c = 7.392 Å (Haeuseler and Jung, Materials Research Bulletin 21, 1291, 1986; COD 1530049). The relaxed volume is 9.1% larger. In the measured cell, the relaxed fractional coordinates put every atom within 0.22 Å of its measured place."], "notes_on_the_results": {"notes": ["Relaxed LaOBr: space group P4/nmm, 6 atoms in the primitive cell, 23.26 Å³ per atom, 5.59 g/cm³", "Neighbours: La has 4 O at 2.37 Å and 4 Br at 3.30 Å [1 more Br at 4.03 Å]. O has 4 La at 2.37 Å. Br has 4 La at 3.30 Å. The shortest La–La distance is 3.77 Å.", "The strongest bonds, judged by their lengths, form layers, and the shortest contact between those is Br–Br at 3.98 Å.", "Formation energy: −3.200 eV per atom, from double hcp La (space group P6_3/mmc), O₂ molecules and solid Br₂ (space group Cmce).", "Magnetism: no moments.", "r²SCAN had relaxed the crystal to 21.87 Å³ per atom.", "Band gap (PBE0): 6.19 eV, direct, at Γ. On this structure r²SCAN's gap is 4.43 eV, and direct."]}, "run_times": {"this_calculation": ["r²SCAN single point, 4 runs (6 atoms): from 4 s (32 k-points) to 9 s (64 k-points, spin-polarised) on 4 vCPUs, summing to 26 s.", "r²SCAN relaxation (6 atoms, 64 k-points, 6 steps): 6 s on 4 vCPUs (AMD EPYC).", "PBE0 relaxation, 2 runs (6 atoms, 32 k-points): 10 s (2 steps) and 24 s (7 steps) on 16 vCPUs.", "r²SCAN single point with band energies, 2 runs (6 atoms, 64 k-points): 3 s (bands at 3 k-points) and 6 s (bands at 63 k-points) on 4 vCPUs (AMD EPYC).", "PBE0 single point (6 atoms, 75 k-points): 9 s on 16 vCPUs (Intel Xeon).", "Together these used 14 vCPU-minutes."]}}